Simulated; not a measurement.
{"material": "amorphous Ta₅₄Te₄₆ oxide", "family": "optical oxide films and glasses", "design": {"base": "Ta", "second": "Te", "second_percent": 46, "third": null, "third_percent": 0, "fourth": null, "fourth_percent": 0}, "nominal_atomic_percent": {"O": 69.42, "Ta": 16.51, "Te": 14.07}, "method": "The learned potential PET-MAD-S 1.6 cooled 6 melts of about 99 atoms (starting temperature 3900 to 4300 K) at 85 to 95 K/ps, with its pressure corrected to DFT's, to 45% of their starting temperature, and then to 300 K in a few ps. r²SCAN+rVV10 then relaxed each glass's atoms and volume at 0 K. Springs kept the hot anions from pairing. So fast a quench leaves more disorder than a real glass has, and the composition may really crystallise or unmix. VASP then calculated the cells in r²SCAN+rVV10 at one k-point, without spin. A cell counts as relaxed if no force is over 0.15 eV/Å. A learned potential proposes how the ions follow a strain or a field, and directions in which it slides are pinned. That can leave one cell's modulus a fifth too high. The moduli are Voigt's averages, an upper bound. Neighbours are counted within 1.32 times the cation's usual distance to its three nearest anions, and their means are over the cations. The mean bond length averages each kind of bond's median. The formation energy is from the elements' crystals and molecules, whose runs had their own cutoff and k-meshes, with no correction. The electrons' responses are plain r²SCAN's. The spectrum is of independent electrons on a finer mesh, with the empty bands raised by HSE06's shift. Tauc's line is fitted where α is 30,000 to 200,000 per cm, and no gap is given where it ends well below the cells' lowest transitions. The index is at 633 nm, from ε∞ in a finite field, with that spectrum's dispersion.", "check_against_measurements": {"summary": "Against measurements on dense films and bulk glasses of oxides and oxynitrides, this method's mean error, and its root-mean-square error in a change, were: density 1% low and 5% (45 cases); Young's modulus 18% low and 21% (29 cases); index 1% high and 3% (34 cases); dielectric constant κ 3% low and 37% (76 cases); Tauc gap 13% low and 23% (31 cases, and 1 with no value). Over amorphous materials of all sorts, they were 1% high and 2% for 50 bond lengths, and 1% high and 13% for 53 coordination numbers. No formation energy or thermal conductivity was compared.", "properties": {"density": {"bar": "met", "least_change_taken_as_resolved": "12%"}, "Young's modulus": {"bar": "missed, with an error in a change of 21% (23% among films), against a bar of 11% and 64% for predicting no change", "least_change_taken_as_resolved": "26%"}, "refractive index": {"bar": "missed, with an error in a change of 4.1% among films, against a bar of 3.5% and 19% for predicting no change", "least_change_taken_as_resolved": "7%"}, "dielectric constant κ": {"bar": "missed, with an error in a change of 37% (45% among films), against a bar of 15% and 90% for predicting no change", "least_change_taken_as_resolved": "57%"}, "Tauc gap": {"bar": "missed, with an error in a change of 23%, against a bar of 9% and 39% for predicting no change", "least_change_taken_as_resolved": "26%"}, "mean bond length": {"bar": "missed, with an error in a change of 2.7% among films, against a bar of 2% and 22% for predicting no change", "least_change_taken_as_resolved": "4%"}, "mean coordination number": {"bar": "missed, with an error in a change of 13% (15% among films), against a bar of 10% and 69% for predicting no change", "least_change_taken_as_resolved": "17%"}}}, "density_g_per_cm3": {"mean": 6.419, "standard_error": 0.105, "cells": 6}, "youngs_modulus_gpa": {"mean": 63.938, "standard_error": 2.777, "cells": 6}, "refractive_index": {"mean": 2.088, "standard_error": 0.02, "cells": 4}, "static_dielectric_constant": {"mean": 19.173, "standard_error": 1.45, "cells": 4}, "tauc_gap_ev": {"mean": 4.075, "standard_error": 0.064, "cells": 4}, "mean_coordination": {"mean": 4.884, "standard_error": 0.033, "cells": 6}, "mean_bond_length_angstrom": {"mean": 1.956, "standard_error": 0.005, "cells": 6}, "formation_energy_ev_per_atom": {"mean": -2.203, "standard_error": 0.017, "cells": 6}, "reuss_lower_bound_on_youngs_modulus_gpa": 57.521, "neighbours": {"O": {"Ta": {"number": 1.363, "median_distance_angstrom": 1.971}, "Te": {"number": 0.788, "median_distance_angstrom": 1.931}}, "Ta": {"O": {"number": 5.714, "median_distance_angstrom": 1.971}}, "Te": {"O": {"number": 3.904, "median_distance_angstrom": 1.931}}}, "spectrum": {"note": "Near and below the gap it includes the defect states that so fast a quench leaves.", "photon_energy_ev": [3.1, 3.6, 4.1, 4.6, 5.1, 5.6, 6.1, 6.6, 7.1], "epsilon_2": [0.0, 0.003, 0.067, 0.584, 1.92, 3.391, 5.054, 5.694, 5.506]}, "notes_on_the_results": {"remarks": ["HSE06's highest filled and lowest empty levels at Γ, which may be a defect's, lie 4.09, 4.02, 3.50, 4.23 eV apart in the cells. It puts the six levels on each side of the gap 0.93 eV further apart, on average, than r²SCAN does.", "Tauc's line is fitted to the cells' mean r²SCAN spectrum of independent electrons, raised by that much, where α is 30,000 to 200,000 cm⁻¹. α first reaches 10,000 cm⁻¹ at 4.20 eV and 100,000 cm⁻¹ at 4.80 eV.", "The cells' own indices are 2.103, 2.101, 2.120, 2.028, and those cells' mean density is 6.325 g/cm³."]}, "run_times": ["melt and quench on the learned potential PET-MAD-S 1.6 (with VASP's single points, to correct its pressure), 6 runs (98 to 102 atoms): 7,893 to 13,219 s each on 4 vCPUs (AMD EPYC).", "r²SCAN+rVV10 relaxation in VASP, 6 runs (98 to 102 atoms): 447 to 3,030 s each on 16 vCPUs (AMD EPYC, Intel Xeon).", "r²SCAN response to a field in VASP, 4 runs (98 atoms): 1,472 to 3,178 s each on 16 vCPUs (AMD EPYC, Intel Xeon).", "r²SCAN+rVV10 force constants in VASP, 4 runs (98 atoms): 429 to 868 s each on 16 vCPUs (AMD EPYC).", "r²SCAN+rVV10 elastic constants in VASP, 6 runs (98 to 102 atoms): 979 to 2,242 s each on 16 vCPUs (AMD EPYC).", "HSE06 levels in VASP, 4 runs (98 atoms): 263 to 427 s each on 16 vCPUs (AMD EPYC, Intel Xeon).", "r²SCAN optical spectrum in VASP, 4 runs (98 atoms): 361 to 1,068 s each on 16 vCPUs (AMD EPYC, Intel Xeon).", "r²SCAN response to a field in VASP (again, by damped steps, as the Born charges had missed their sum rule) (98 atoms): 4,569 s on 16 vCPUs (AMD EPYC)."]}